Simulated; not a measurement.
{"formula": "MgCoZn2", "space_group": "I4/mmm", "property": "magnetic ordering temperature, exchange couplings and magnons", "method": {"name": "r²SCAN linear response, with a classical Monte Carlo", "program": "The DFT code and UppASD 6.0.2"}, "notes": ["These values belong to the calculated collinear order, which may well not be the real one, and another order would have others.", "The spins are turned slightly, with all the electrons free to relax, and the energy is mapped on E = −Σ J e·e over pairs of unit vectors, so a positive J favours parallel spins.", "The model leaves out anisotropy, which can hold a collinear order against a small gain.", "The Curie–Weiss temperature is much rougher than an ordering temperature, and can have the wrong sign where couplings compete.", "A coupling's neighbours are the number of such pairs that an atom of its first site has, on average.", "The remaining notes are on the crystal's structure and ground state.", "r²SCAN puts the magnetic metals Cr, Fe and Co too low in energy beside many of their compounds, so one that has been made can seem unstable, most of all where that element is among its competing phases.", "r²SCAN can give a metal moments that are too large, or that the real one lacks, and can choose the wrong order."], "caution": "Some of these results are doubtful; see the notes after them.", "values": {"curie_temperature_K": null, "mean_field_temperature_K": null, "curie_weiss_temperature_K": 328, "model_keeps_the_order": false, "magnon_bandwidth_meV": null, "mean_spins_with_what_they_induce_μB": {"Co": 1.16}, "chief_couplings": [{"pair": "Co–Co", "distance_Å": 3.72, "neighbours": 4, "J_meV": 24.3}, {"pair": "Co–Co", "distance_Å": 4.76, "neighbours": 8, "J_meV": -0.6}, {"pair": "Co–Co", "distance_Å": 5.27, "neighbours": 4, "J_meV": 2.5}, {"pair": "Co–Co", "distance_Å": 7.1, "neighbours": 16, "J_meV": 0.39}, {"pair": "Co–Co", "distance_Å": 7.45, "neighbours": 4, "J_meV": -4.7}]}, "structure": {"cell": {"a": 3.723, "c": 7.943}, "sites": [["Mg", "2a", 0, 0, 0], ["Co", "2b", 0, 0, 0.5], ["Zn", "4d", 0, 0.5, 0.25]], "relaxed_in": "r²SCAN", "starting_structure": "a calculated one from the Alexandria database"}, "ground_state": {"method": "r²SCAN", "program": "dft", "energy_above_hull_meV_per_atom": 107, "magnetic_order": "ferromagnetic", "kind_of_order_is_decided_in_this_method": false}, "notes_on_the_results": {"notes": ["In this calculation it is a metal.", "All of one atom's couplings add up to: Co +84.7 meV. The model fades them out between 12 and 24 Å, and each sum is of the faded ones, though the chief couplings are given whole.", "Cooled in UppASD, the model ends in a spiral with a period of about 16 Å, 4.0 meV per spin below this order. That gain is 8.6% of the cooled state's energy. In that state the Co–Co pairs at 7.10 Å that are parallel in this order have a mean cosine of 0.00, and the Co–Co pairs at 11.51 Å that are parallel in this order have a mean cosine of −1.00.", "In a classical Monte Carlo (UppASD) the cooled state orders at 183 K, against 358 K in mean field. Since that state isn't the collinear order that was calculated, neither of its temperatures is given as a value. Couplings from small turns may not hold so far from the calculated order, so they suggest only that turning some spins would lower it. Moments this small change their size as they turn, which the model leaves out, so the temperatures may be wrong by a factor of two or more.", "The response is on a k-mesh of 2,000 points, with a smearing of 0.1 eV.", "A metal's distant couplings converge slowly. In our test on 142 metals of up to 16 atoms, by the force theorem, a k-mesh 1.5 times as fine, with the couplings faded out by 36 Å, changed the mean-field temperature by a median 1%. It changed those stiffnesses and magnon speeds that we would give as values by a median 3%, and one in ten by over 14%, and it reversed the order's stability against small turns in 9 of the metals.", "The remaining notes are on the crystal's structure and ground state.", "The crystal's relaxation moved far from the starting structure.", "The crystal's relaxation began in space group Immm with 4 atoms in the primitive cell, and ended within 0.03 Å of the higher symmetry of space group I4/mmm.", "The magnetic order is undecided, since the states that were compared may fill their orbitals differently."]}, "run_times": {"this_property": ["r²SCAN single point (4 atoms, 245 k-points, spin-polarised, light settings): 4 s on 4 vCPUs (AMD EPYC).", "r²SCAN single point with exchange couplings (4 atoms, 2,000 k-points, spin-polarised): 10 min on 4 vCPUs (Intel Xeon).", "UppASD, classical Heisenberg Monte Carlo temperature scan with the model's ground state (1 spin and 515 couplings per cell, supercells of some thousands of spins): 11 min on 2 vCPUs (Intel Xeon).", "Together these used 63 vCPU-minutes."]}}